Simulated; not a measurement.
{"formula": "Mg2PbBi2", "space_group": "P-3m1", "property": "refractive index and optical absorption", "method": {"name": "r²SCAN+rVV10 by independent particles, moved to HSE06's gap, without excitons, local fields, phonons or spin–orbit coupling", "program": "dft", "known_error": "In our test on PbTe, whose gap spin–orbit coupling nearly closes, this method falsely made it a solar cell of 28% efficiency."}, "notes": ["If p, d or f levels of Pb and Bi form a band edge, spin–orbit coupling mixes them, which can brighten a weak or forbidden transition, though not one that parity forbids.", "The onsets share the error of HSE06's gap. In our tests on 56 compounds of Tl, Pb or Bi, HSE06 without spin–orbit coupling missed the measured gap by 0.5 eV on average, and was usually too wide.", "The remaining notes are on the crystal's structure and ground state.", "Without spin–orbit coupling, the gap in r²SCAN+rVV10 of a compound of Pb, Bi or Po can be far wider than the real one, as it is in PbTe and Bi₂Te₃.", "With spin–orbit coupling a gap in r²SCAN+rVV10 is usually too narrow, so it needn't be nearer the real one than the gap without."], "caution": "Some of these results are doubtful; see the notes after them.", "structure": {"cell": {"a": 4.805, "c": 7.684}, "sites": [["Mg", "2d", "1/3", "2/3", 0.3697], ["Pb", "1a", 0, 0, 0], ["Bi", "2d", "1/3", "2/3", 0.756]], "relaxed_in": "r²SCAN+rVV10", "starting_structure": "a calculated one, made by putting other elements into a structure from the Materials Project or the Crystallography Open Database and relaxing it with the learned potential PET-OMat"}, "values": {"refractive_index_at_long_wavelengths": 5.13, "electronic_permittivity": 26.3, "refractive_index_at_589_nm": 6.55, "refractive_index_at_589_nm_by_polarisation": {"across c": 5.84, "along c": 7.78}, "birefringence_at_long_wavelengths": 0.168, "birefringence_at_589_nm": 1.94, "abbe_number": null, "onset_of_direct_absorption_at_1_per_μm_eV": 0.92, "onset_above_band_gap_eV": 0.26, "onset_of_direct_absorption_at_10_per_μm_eV": 1.17, "direct_absorption_at_589_nm_per_μm": 130, "efficiency_of_an_ideal_solar_cell_0.5_μm_thick_by_direct_absorption_percent": 18.6}, "ground_state": {"method": "r²SCAN+rVV10", "program": "dft", "energy_above_hull_meV_per_atom": 0, "magnetic_order": "none"}, "notes_on_the_results": {"notes": ["Spin–orbit coupling takes much of HSE06's gap, so this spectrum, which lacks it, may be far from the real one.", "Every transition is moved up by 0.05 eV, which makes the least direct gap 0.66 eV, as in HSE06. That is also its band gap.", "The transition across r²SCAN+rVV10's least direct gap, at A, is weak: its Kane energy 2|p|²/m is 0.52 eV, as a mean over polarisations (0.00 across c and 1.6 along c). The first transition at that point whose mean Kane energy is 1 eV or more lies 0.27 eV higher.", "The polarisations' onsets lie close together: their spread, from where one reaches 1 per μm to where all do, is 0.04 eV.", "Up to 8 eV, the mean ε₂, smoothed by 0.1 eV, has peaks of 59 at 2.1 eV and 7.3 at 5.1 eV.", "Light of 589 nm lies above the direct gap, so the index there is the real part of a complex one, which we haven't tested and which can change fast with the wavelength. The mean index doesn't rise from 656 nm to 486, where it is 5.88 and 3.02, so it has no Abbe number.", "Sunlight (AM1.5G) offers 61.1 mA/cm² above the band gap of 0.66 eV, of which a film 500 nm thick on a mirror, with no reflection at its front, absorbs 52.8. With only the radiative loss of a perfect absorber with that gap, a film's efficiency would be 18.6%.", "Spin–orbit coupling, which is left out, leaves little or no band gap, and may move the onsets too. A solar cell's efficiency could be far from this one."]}, "run_times": {"this_property": ["HSE06 single point with band energies, 2 runs (5 atoms, 144 k-points): 13 s (bands at 3 k-points) and 22 s (bands at 1 k-point) on 16 vCPUs.", "r²SCAN+rVV10 single point with independent-particle optics (5 atoms, 288 k-points, 60 bands, k·p interpolation between the k-points): 49 s on 4 vCPUs (Intel Xeon).", "r²SCAN+rVV10 single point with independent-particle optics (5 atoms, 288 k-points, 1 k-point for the optics, 9 empty bands): 21 s on 4 vCPUs (Intel Xeon).", "Together these used 14 vCPU-minutes."]}}